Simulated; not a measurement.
{"step": "cyclo[C(CHCH)CH(O)CHCHCH]* + O* → cyclo[C(CHC)CH(O)CHCHCH]* + OH*", "face": "Rh(100)", "about": "Part of a network of reactions for the thermal atomic layer deposition of Rh on itself. The slab was cut from the crystal at rev-vdW-DF2's lattice (a = 3.811 Å), and is 7.6 Å thick, with its lowest 60% of atoms held. In rev-vdW-DF2 its surface energy is 14% above that of the lowest face that was tried, (111). In rev-vdW-DF2's tests of this slab with Cl, CO and an adatom, a finer k-mesh than the energies' moved an energy of adsorption by up to 0.01 eV (0.6%), a wider cell (where the site was the same) by 0.007 eV (0.4%), and more held layers by 0.02 eV (1.1%), where the percentages are of those energies' mean size.", "method": "Plane-wave PAW DFT in our DFT code. rev-vdW-DF2 made the structures and vibrations, from starts that learned potentials proposed, and r²SCAN+rVV10, optB88-vdW and RPBE are single points on those structures. optB88-vdW is close kin to rev-vdW-DF2, so their agreement shows little, and RPBE has no dispersion, so it binds large fragments too weakly. A star marks what is adsorbed. Each fragment is alone in its cell on a clean face, where a film that grows is crowded and rough. Energies are electronic, with no zero-point energy unless they say so. The slab is Rh80, with its lowest 48 atoms held, in a cell of 1.16 nm² by 25 Å, with a dipole correction. Its k-mesh is 2×2 shifted for structures and 3×3 for energies, which are extrapolated from a Gaussian smearing of 0.2 eV. Each energy had a search for lower electronic states. rev-vdW-DF2's also tested for a magnet, and the other methods have spin only where it found one. Wavenumbers are with the slab held still, so by the reduced mass the stretch of a bond to one of its atoms is too low, by up to about half where that atom is much the lighter. Reactants and products are each at their lowest found, and apart, from runs that aren't among those timed here. Atoms count as bonded within 1.22 times the sum of their covalent radii plus 0.1 Å, and hollows of different stacking aren't told apart.", "search": "The learned potential PET-MAD began 18 scans and 40 guesses with the bonds half made, and refined the lowest, which it also tried at 24 other places. Another learned potential climbed from 32 copies of the lowest tops. DFT tried 2 of the lowest paths, and a lower one may exist. Moves between sites and conformers are taken to be faster than the step. One calculator jumped between all these structures, which is the likely cause of any warning on its trajectory's energy.", "known_errors": ["Against 15 barriers of small molecules on Ru, Rh, Ir and NiAl, derived from measurements (three are those of functionals that match molecular beams, one of them RPBE), the mean absolute error was 0.41 eV (46% of the mean size) in rev-vdW-DF2, 0.50 (55%) in r²SCAN+rVV10, 0.35 (39%) in optB88-vdW and 0.16 (18%) in RPBE. On average rev-vdW-DF2 put the 7 from the gas 0.56 eV (77%) too low, the 5 splittings on the surface 0.29 eV (31%) too low and the 3 recombinations 0.28 eV (22%) too high. In rev-vdW-DF2, 29 differences between them of over 0.2 eV (0.87 on average) were 58% off, and 86% had the right sign. So rev-vdW-DF2 missed our pass mark (0.2 eV and 25%, with differences under 50% off and 85% right in sign). RPBE met it. Trends between faces are barely tested. No measured case had a halogen, a precursor or a large ligand, or was on Mo or a silicide.", "A random 162 steps were searched again on PET-MAD alone, about three times as hard and from another seed. In rev-vdW-DF2 its top was over 0.1 eV lower (about 14% of a typical barrier) in 24, and that much higher in 11. Only 10 of the lower ones were converged saddles that lead to the products, and those were at most 0.5 eV lower.", "As a test of the program alone, VASP made r²SCAN+rVV10 single points on the same structures for 1099 steps of smaller fragments without spin. Its barriers differed from our DFT code's by a mean 0.004 eV (0.6% of their mean size), and by at most 0.03."], "outcome": "The top is a saddle that was converged on DFT's forces, with a negative curvature along its mode. DFT relaxations from its two sides gave the structures before and after it. Those could stop at 0.05 eV/Å, so either may be a shelf and no true minimum.", "top_above_the_reactants_eV": {"rev-vdW-DF2": 0.81, "r²SCAN+rVV10": 0.9, "optB88-vdW": 0.85, "RPBE": 0.85, "range": "0.09 eV, 11% of their mean size (0.09 eV without RPBE)"}, "reaction_energy_eV": {"rev-vdW-DF2": -0.05, "r²SCAN+rVV10": -0.1, "optB88-vdW": 0.0, "RPBE": -0.14, "range": "0.14 eV, of values near zero (0.10 eV without RPBE)", "signs": "too near zero to tell"}, "rates": {"about": "By transition-state theory, at kT/h over the highest in free energy of the top and the two sides, with no tunnelling, diffusion or count of equivalent paths. Where two fragments meet, a constant is per site, and is to be multiplied by both coverages. The adsorbate's atoms vibrate harmonically on a rigid slab, with imaginary modes and those under 50 cm⁻¹ raised to that, which understates the entropy of what is loosely bound.", "°C": [200, 300, 400], "forward": {"rev-vdW-DF2_zero_point_change_to_the_top_eV": -0.12, "rev-vdW-DF2_prefactor_over_the_top_at_300_°C_per_s": "3.5e+12", "log10_rate_constant_per_s": {"rev-vdW-DF2": [5.2, 6.5, 7.4], "r²SCAN+rVV10": [4.2, 5.7, 6.7], "optB88-vdW": [4.8, 6.1, 7.1], "RPBE": [4.7, 6.1, 7.1], "range": [1.0, 0.8, 0.7], "range_without_RPBE": [1.0, 0.8, 0.7]}}, "backward": {"rev-vdW-DF2_zero_point_change_to_the_top_eV": -0.14, "rev-vdW-DF2_prefactor_over_the_top_at_300_°C_per_s": "3.0e+12", "log10_rate_constant_per_s": {"rev-vdW-DF2": [4.8, 6.1, 7.1], "r²SCAN+rVV10": [3.3, 4.9, 6.0], "optB88-vdW": [4.9, 6.3, 7.2], "RPBE": [3.5, 5.0, 6.2], "range": [1.6, 1.4, 1.2], "range_without_RPBE": [1.6, 1.4, 1.2]}}}, "in_rev-vdW-DF2": {"apart": {"cyclo[C(CHCH)CH(O)CHCHCH]*": "C to 2 Rh (×2); C to 1 Rh (×4); O to 2 Rh", "O*": "O to 4 Rh", "cyclo[C(CHC)CH(O)CHCHCH]*": "C to 4 Rh; C to 1 Rh (×5); O to 2 Rh", "OH*": "O to 2 Rh"}, "along_the_path": {"before": {"eV_against_the_top_on_the_structures_mesh": -0.69, "parting_C1–H2_Å": 1.1, "forming_H2–O15_Å": 2.29, "bonded": "C to 2 Rh (×2); C to 1 Rh (×4); O to 2 Rh (×2)"}, "top": {"eV_against_the_top_on_the_structures_mesh": 0.0, "parting_C1–H2_Å": 1.37, "forming_H2–O15_Å": 1.28, "bonded": "C to 2 Rh (×2); C to 1 Rh (×4); O to 2 Rh (×2)"}, "after": {"eV_against_the_top_on_the_structures_mesh": -0.72, "parting_C1–H2_Å": 2.42, "forming_H2–O15_Å": 0.98, "bonded": "C to 2 Rh; C to 1 Rh (×5); O to 2 Rh (×2)"}}, "at_the_top": {"bonds_to_the_slab_Å": {"C1–Rh(s)": [1.97, 2.03], "C3–Rh(s)": [2.44], "C5–Rh(s)": [2.34, 2.51], "C6–Rh(s)": [2.09], "C8–Rh(s)": [2.26], "C10–Rh(s)": [2.17], "O14–Rh(s)": [2.06, 2.11], "O15–Rh(s)": [1.98, 2.01]}, "own_bonds_Å": {"C1–H2": 1.37, "C1–C3": 1.44, "C3–C5": 1.45, "C5–C6": 1.45, "C6–C8": 1.48, "C8–C10": 1.43, "C5–C12": 1.53, "C10–C12": 1.52, "C12–O14": 1.43}, "bader_charge_e": -1.38, "bader_charges_e": {"C1": -0.4, "C3": -0.07, "C5": -0.1, "C6": -0.08, "C8": -0.08, "C10": -0.1, "C12": 0.49, "O14": -0.92, "O15": -0.84}, "work_function_eV": {"clean": 5.37, "with_it": 4.66}, "d_band_centre_of_the_bonded_atoms_when_clean_eV": -1.69, "largest_move_of_a_slab_atom_Å": 0.2, "wavenumbers_cm-1": "1551i 86 124 201 271 312 327 353 356 358 402 429 469 497 513 558 574 580 667 724 761 777 791 849 895 929 949 1002 1027 1045 1095 1121 1171 1206 1240 1245 1280 1305 1342 1363 2848 2996 3057 3066 3079", "structure_Å": "C1 0.00 0.00 1.46; H2 -0.04 1.34 1.74; C3 -0.50 -1.21 2.04; H4 -1.37 -1.16 2.71; C5 0.23 -2.47 2.04; C6 1.66 -2.72 2.08; H7 2.39 -2.00 2.46; C8 1.86 -4.18 2.18; H9 2.80 -4.61 2.53; C10 0.60 -4.85 2.21; H11 0.45 -5.84 2.65; C12 -0.47 -3.78 2.40; H13 -0.79 -3.76 3.47; O14 -1.66 -3.94 1.61; O15 -0.01 2.60 1.52; Rh(s) -1.42 0.20 0.03; Rh(s) 1.38 0.16 0.06; Rh(s) -1.40 -2.44 0.14; Rh(s) 1.41 -2.50 0.02; Rh(s) 1.34 -5.14 0.20; Rh(s) -1.39 -5.24 0.04; Rh(s) -1.40 2.89 0.10; Rh(s) 1.36 2.89 0.12"}}, "run_times": ["a search for a fragment's poses with the learned potential PET-MAD (94 atoms): 1,062 s on 16 vCPUs (AMD EPYC).", "a search for a step's saddles with the learned potential PET-MAD (95 atoms): 2,577 s on 16 vCPUs (Intel Xeon).", "rev-vdW-DF2 search for a saddle and its ends in our DFT code, with the learned potential PET-MAD choosing the steps (95 atoms): 810 s on 16 vCPUs (AMD EPYC).", "rev-vdW-DF2 relaxation of a slab in our DFT code (80 atoms): 67 s on 16 vCPUs (Intel Xeon).", "rev-vdW-DF2 single point on a slab in our DFT code, with a search for lower electronic states, 3 runs (80 to 95 atoms): 36 to 574 s each on 16 vCPUs (AMD EPYC, Intel Xeon).", "r²SCAN+rVV10 single point on a slab in our DFT code, with a search for lower electronic states, 2 runs (80 to 95 atoms): 157 to 265 s each on 16 vCPUs (AMD EPYC).", "optB88-vdW single point on a slab in our DFT code, with a search for lower electronic states, 2 runs (80 to 95 atoms): 76 to 129 s each on 16 vCPUs (AMD EPYC, Intel Xeon).", "RPBE single point on a slab in our DFT code, with a search for lower electronic states, 2 runs (80 to 95 atoms): 74 to 153 s each on 16 vCPUs (Intel Xeon).", "searches for saddles and their ends with a learned potential, and not DFT (95 atoms): 18 s on one shared H100.", "rev-vdW-DF2 force constants of an adsorbate by finite differences in our DFT code, 3 runs (95 atoms): 709 to 1,811 s each on 16 vCPUs (Intel Xeon)."]}